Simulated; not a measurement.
{"formula": "Tl2MoI2Cl4", "space_group": "C2/m", "property": "refractive index and optical absorption", "method": {"name": "r²SCAN+U+rVV10 by independent particles, moved to HSE06's gap, without excitons, local fields, phonons or spin–orbit coupling", "program": "dft", "known_error": "We have no test on magnets, and in our tests on 54 other crystals with direct gaps over 1.2 eV, it missed the refractive index measured below the gap by 3% on average."}, "notes": ["In a magnet one shift for all transitions is crude, and those within an ion's own shell, which colour many such crystals, are missing. With Tl, spin–orbit coupling could lower the edge by anything from almost nothing to about 1.2 eV, and no value from this spectrum is corrected for that. If p, d or f levels of Tl and I form a band edge, spin–orbit coupling mixes them, which can brighten a weak or forbidden transition, though not one that parity forbids, and can shrink the spread between polarisations.", "Spin–orbit coupling, which is left out, may change the gap and this spectrum.", "The onsets share the error of HSE06's gap. In our one test on a magnet of a 4d or 5d metal HSE06's gap was about 2 eV wider than the measured one, and in 44 magnetic insulators of 3d metals it missed by 0.7 eV on average.", "The remaining notes are on the crystal's structure and ground state.", "r²SCAN+U+rVV10 can choose the wrong magnetic order, or give one to a crystal that really has none."], "caution": "Some of these results are doubtful; see the notes after them.", "values": {"refractive_index_at_long_wavelengths": 2.3, "electronic_permittivity": 5.3, "refractive_index_at_589_nm": 2.42, "refractive_index_at_589_nm_by_polarisation": {"at 12° from a": 2.36, "at 22° from c": 2.44, "along b": 2.47}, "birefringence_at_long_wavelengths": 0.089, "birefringence_at_589_nm": 0.108, "abbe_number": null, "onset_of_direct_absorption_at_1_per_μm_eV": 1.6, "onset_above_band_gap_eV": 0.66, "onset_of_direct_absorption_at_10_per_μm_eV": 2.86, "direct_absorption_at_589_nm_per_μm": 1.0, "efficiency_of_an_ideal_solar_cell_0.5_μm_thick_by_direct_absorption_percent": 12.8}, "structure": {"cell": {"a": 13.179, "b": 7.005, "c": 7.107, "beta": 123.37}, "sites": [["Tl", "4i", 0.2461, 0, 0.7957], ["Mo", "2a", 0, 0, 0], ["I", "4i", 0.2525, 0, 0.3082], ["Cl", "8j", 0.0221, 0.2391, 0.7874]], "relaxed_in": "r²SCAN+U+rVV10 (U = 2.7 eV on Mo)", "starting_structure": "a calculated one from the Alexandria database"}, "ground_state": {"method": "r²SCAN+U+rVV10", "program": "dft", "energy_above_hull_meV_per_atom": 72, "magnetic_order": "antiferromagnetic"}, "notes_on_the_results": {"notes": ["Every transition is moved up by 0.41 eV, which makes the least direct gap 1.14 eV, as in HSE06. The band gap in HSE06 is 0.95 eV, and without phonons nothing is absorbed between the two.", "The transition across r²SCAN+U+rVV10's least direct gap is forbidden or nearly so: its Kane energy 2|p|²/m is under 0.01 eV. No transition at that point up to 3.0 eV higher has a mean Kane energy of 1 eV.", "Direct absorption that is under 1 per μm, but can still matter in a thick piece, begins at the least direct gap of 1.14 eV.", "Some polarisation reaches 1 per μm at 1.46 eV, and at 3.03 eV all of them do, a spread of 1.58 eV. The first polarisation lies at 23° from c and the last at 46° from a, 80° apart. In between, the strongest absorption falls back to 0.86 per μm, at 1.52 eV.", "Up to 8 eV, the mean ε₂, smoothed by 0.1 eV, has peaks of 0.48 at 1.7 eV, 1.9 at 3.0 eV, 6.9 at 5.5 eV and 5.2 at 6.5 eV.", "Light of 589 nm lies above the direct gap, so the index there is the real part of a complex one, which we haven't tested and which can change fast with the wavelength. The mean index rises by 0.1951 from 656 to 486 nm, for an Abbe number of 7.3, which doesn't count, since the crystal absorbs at or near those wavelengths.", "Sunlight (AM1.5G) offers 51.2 mA/cm² above the band gap of 0.95 eV, of which a film 500 nm thick on a mirror, with no reflection at its front, absorbs 21.9 by direct transitions. With only the radiative loss of a perfect absorber with that gap, a film's efficiency would be 12.8%.", "The remaining notes are on the crystal's structure and ground state.", "The gap in r²SCAN+U+rVV10 may be too narrow, but a U on Mo or W can also open a gap in a crystal that is really a metal."]}, "run_times": {"this_property": ["HSE06 single point with band energies (18 atoms, 18 k-points, bands at 6 k-points, spin-polarised): 97 s on 16 vCPUs (Intel Xeon).", "HSE06 single point with band energies (18 atoms, 18 k-points, bands at 6 k-points, spin-polarised): 35 s on 32 vCPUs (AMD EPYC).", "PBEsol+U single point, 2 runs (18 atoms, 4 k-points, spin-polarised): 11 to 14 s each on 4 vCPUs (Intel Xeon).", "PBEsol+U search for the lowest filling of the orbitals (18 atoms, 4 k-points, spin-polarised, light settings): 5.8 min on 4 vCPUs (Intel Xeon).", "r²SCAN+U+rVV10 single point with independent-particle optics (18 atoms, 72 k-points, 208 bands, k·p interpolation between the k-points, spin-polarised): 4.1 min on 16 vCPUs (Intel Xeon).", "r²SCAN+U+rVV10 single point with independent-particle optics (18 atoms, 72 k-points, 1 k-point for the optics, 39 empty bands, spin-polarised): 61 s on 16 vCPUs (Intel Xeon).", "Together these used 2.5 vCPU-hours."]}}